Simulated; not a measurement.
{"material": "amorphous B₅₁Si₄₉ oxide", "family": "silicate glasses and oxynitrides", "design": {"base": "Si", "second": "B", "second_percent": 51, "third": null, "third_percent": 0, "fourth": null, "fourth_percent": 0, "nitrogen": 0}, "nominal_atomic_percent": {"B": 18.58, "O": 63.57, "Si": 17.85}, "method": "One cell of this glass, which learned potentials quenched from the melt and DFT then relaxed. One cell's values scatter about the glass's. Springs kept the hot anions from pairing. So fast a quench leaves more disorder than a real glass has, and the composition may really crystallise or unmix. VASP then calculated the cells in r²SCAN+rVV10 at one k-point, without spin. A cell counts as relaxed if no force is over 0.15 eV/Å. A learned potential proposes how the ions follow a strain or a field, and directions in which it slides are pinned. That can leave one cell's modulus a fifth too high. The moduli are Voigt's averages, an upper bound. Neighbours are counted within 1.32 times the cation's usual distance to its three nearest anions, and their means are over the cations. The mean bond length averages each kind of bond's median. The formation energy is from the elements' crystals and molecules, whose runs had their own cutoff and k-meshes, with no correction. The electrons' responses are plain r²SCAN's. The spectrum is of independent electrons on a finer mesh, with the empty bands raised by HSE06's shift. Tauc's line is fitted where α is 30,000 to 200,000 per cm, and no gap is given where it ends well below the cells' lowest transitions. The index is at 633 nm, from ε∞ in a finite field, with that spectrum's dispersion.", "check_against_measurements": {"summary": "Against measurements on dense films and bulk glasses of oxides and oxynitrides, this method's mean error, and its root-mean-square error in a change, were: density 1% low and 5% (45 cases); Young's modulus 18% low and 21% (29 cases); index 1% high and 3% (34 cases); dielectric constant κ 3% low and 37% (76 cases); Tauc gap 13% low and 23% (31 cases, and 1 with no value). Over amorphous materials of all sorts, they were 1% high and 2% for 50 bond lengths, and 1% high and 13% for 53 coordination numbers. No formation energy or thermal conductivity was compared.", "properties": {"density": {"bar": "met", "least_change_taken_as_resolved": "12%"}, "Young's modulus": {"bar": "missed, with an error in a change of 21% (23% among films), against a bar of 11% and 64% for predicting no change", "least_change_taken_as_resolved": "26%"}, "refractive index": {"bar": "missed, with an error in a change of 4.1% among films, against a bar of 3.5% and 19% for predicting no change", "least_change_taken_as_resolved": "7%"}, "dielectric constant κ": {"bar": "missed, with an error in a change of 37% (45% among films), against a bar of 15% and 90% for predicting no change", "least_change_taken_as_resolved": "57%"}, "Tauc gap": {"bar": "missed, with an error in a change of 23%, against a bar of 9% and 39% for predicting no change", "least_change_taken_as_resolved": "26%"}, "mean bond length": {"bar": "missed, with an error in a change of 2.7% among films, against a bar of 2% and 22% for predicting no change", "least_change_taken_as_resolved": "4%"}, "mean coordination number": {"bar": "missed, with an error in a change of 13% (15% among films), against a bar of 10% and 69% for predicting no change", "least_change_taken_as_resolved": "17%"}}}, "atoms_in_the_cell": {"B": 18, "O": 61, "Si": 17}, "density_g_per_cm3": 1.998, "youngs_modulus_gpa": 33.075, "mean_coordination": 3.457, "mean_bond_length_angstrom": 1.508, "formation_energy_ev_per_atom": -2.755, "static_dielectric_constant": 3.52, "refractive_index": 1.452, "tauc_gap_ev": 8.124, "bulk_modulus_gpa": 22.615, "shear_modulus_gpa": 13.164, "electronic_dielectric_constant": 2.088, "hse06_gap_between_levels_at_gamma_ev": 7.449, "failures": [], "structure_from_the_learned_potential": {"cubic_cell_side_angstrom": 11.121, "positions_angstrom": {"B": [[4.928, 0.62, 8.728], [4.092, 6.598, 2.924], [5.421, 3.658, 4.633], [6.54, 1.006, 0.165], [10.922, 10.501, 2.714], [2.065, 3.688, 1.391], [9.667, 1.874, 10.766], [4.805, 6.061, 5.327], [8.846, 7.099, 0.155], [10.006, 1.965, 6.329], [1.439, 5.885, 0.202], [1.245, 2.143, 6.0], [9.25, 1.86, 4.104], [6.698, 2.182, 9.107], [7.366, 4.651, 3.355], [4.408, 7.963, 6.678], [4.059, 1.84, 3.803], [1.218, 6.395, 9.006]], "O": [[9.885, 10.75, 1.853], [9.302, 2.01, 0.949], [4.622, 2.558, 4.812], [5.166, 1.192, 0.265], [4.48, 2.09, 2.547], [2.978, 9.002, 11.068], [9.496, 7.478, 7.954], [3.001, 3.016, 0.617], [2.422, 9.537, 4.354], [5.122, 4.761, 5.367], [2.223, 1.846, 6.886], [7.281, 0.337, 1.108], [0.431, 9.595, 10.549], [3.618, 7.632, 2.185], [5.458, 1.876, 8.624], [10.007, 0.632, 10.284], [1.365, 3.159, 5.098], [1.477, 5.499, 10.009], [0.563, 5.963, 7.904], [7.207, 1.592, 10.245], [8.483, 4.964, 4.04], [9.285, 9.127, 5.924], [5.1, 6.812, 6.429], [11.083, 4.917, 3.727], [10.401, 2.378, 3.565], [9.703, 3.008, 10.029], [9.891, 7.288, 4.044], [6.02, 8.091, 9.463], [1.077, 0.464, 8.911], [5.53, 3.69, 0.685], [8.364, 1.22, 3.299], [7.102, 5.286, 2.169], [3.63, 0.366, 8.495], [1.577, 7.718, 9.138], [1.566, 3.08, 2.51], [9.232, 4.985, 8.416], [5.781, 6.276, 0.166], [4.229, 6.732, 4.265], [5.051, 9.037, 7.211], [3.61, 10.273, 2.146], [5.454, 8.859, 0.819], [3.084, 7.993, 6.401], [1.947, 10.327, 6.817], [7.643, 9.376, 7.877], [8.973, 1.942, 5.441], [9.908, 2.577, 7.522], [9.963, 5.631, 6.026], [9.795, 6.347, 0.031], [5.768, 10.702, 9.059], [7.486, 3.064, 8.453], [3.094, 0.898, 4.052], [1.644, 4.959, 1.17], [0.085, 1.386, 6.002], [0.604, 8.282, 5.716], [7.838, 7.927, 0.265], [1.253, 7.202, 0.553], [10.654, 9.785, 3.831], [1.086, 10.953, 2.513], [4.467, 5.42, 2.318], [6.508, 3.67, 3.805], [10.144, 10.008, 8.322]], "Si": [[8.716, 0.755, 1.783], [10.106, 6.034, 7.571], [9.163, 8.999, 7.532], [3.898, 8.946, 1.28], [5.72, 5.152, 1.317], [10.974, 10.726, 9.514], [9.861, 5.714, 4.427], [6.239, 7.797, 11.017], [1.535, 8.413, 10.616], [0.531, 3.401, 3.718], [9.067, 3.411, 8.614], [2.21, 0.478, 7.765], [2.019, 9.059, 5.843], [10.38, 8.604, 4.862], [6.129, 9.287, 8.382], [4.487, 2.475, 1.004], [2.526, 10.714, 3.266]]}}, "structure_relaxed_by_dft": {"cubic_cell_side_angstrom": 11.106, "positions_angstrom": {"B": [[4.88, 0.601, 8.774], [4.135, 6.579, 2.908], [5.454, 3.631, 4.657], [6.515, 0.966, 0.174], [10.936, 10.493, 2.691], [2.044, 3.654, 1.38], [9.602, 1.895, 10.769], [4.831, 6.063, 5.317], [8.941, 7.283, 11.016], [9.981, 1.924, 6.344], [1.501, 5.9, 0.235], [1.242, 2.108, 5.977], [9.192, 1.805, 4.134], [6.674, 2.158, 9.098], [7.397, 4.603, 3.35], [4.385, 7.938, 6.689], [4.071, 1.841, 3.818], [1.203, 6.417, 9.033]], "O": [[9.902, 10.752, 1.826], [9.231, 2.02, 0.972], [4.662, 2.52, 4.84], [5.137, 1.143, 0.289], [4.459, 2.148, 2.559], [2.978, 9.021, 11.069], [9.41, 7.482, 7.846], [2.964, 2.958, 0.607], [2.423, 9.522, 4.375], [5.119, 4.754, 5.341], [2.219, 1.821, 6.87], [7.269, 0.282, 1.099], [0.424, 9.625, 10.579], [3.642, 7.587, 2.144], [5.432, 1.845, 8.62], [9.945, 0.653, 10.281], [1.349, 3.113, 5.056], [1.534, 5.522, 10.022], [0.519, 5.983, 7.951], [7.177, 1.576, 10.245], [8.484, 4.99, 4.044], [9.266, 9.213, 5.899], [5.106, 6.805, 6.433], [11.076, 4.917, 3.705], [10.312, 2.393, 3.595], [9.636, 3.035, 10.033], [9.87, 7.3, 4.065], [6.041, 8.054, 9.44], [1.017, 0.487, 8.894], [5.496, 3.653, 0.638], [8.333, 1.146, 3.314], [7.143, 5.168, 2.125], [3.572, 0.371, 8.578], [1.554, 7.746, 9.154], [1.469, 3.031, 2.456], [9.17, 4.986, 8.38], [5.823, 6.244, 0.166], [4.292, 6.752, 4.246], [4.996, 9.027, 7.235], [3.659, 10.233, 2.183], [5.474, 8.831, 0.806], [3.06, 7.946, 6.398], [1.959, 10.294, 6.848], [7.593, 9.407, 7.838], [8.928, 1.851, 5.478], [9.907, 2.581, 7.517], [10.003, 5.597, 6.018], [9.959, 6.712, 10.667], [5.712, 10.659, 9.109], [7.463, 3.032, 8.431], [3.106, 0.894, 4.05], [1.709, 4.962, 1.194], [0.076, 1.352, 5.998], [0.578, 8.293, 5.732], [7.861, 7.924, 0.258], [1.282, 7.215, 0.594], [10.65, 9.789, 3.81], [1.124, 10.926, 2.498], [4.524, 5.392, 2.324], [6.554, 3.634, 3.846], [10.092, 9.978, 8.358]], "Si": [[8.69, 0.726, 1.785], [10.065, 6.038, 7.56], [9.115, 9.024, 7.5], [3.92, 8.926, 1.279], [5.744, 5.095, 1.295], [10.922, 10.728, 9.531], [9.868, 5.718, 4.428], [6.26, 7.767, 10.996], [1.524, 8.435, 10.635], [0.487, 3.38, 3.696], [9.035, 3.411, 8.591], [2.187, 0.474, 7.788], [2.01, 9.037, 5.86], [10.358, 8.633, 4.858], [6.096, 9.276, 8.384], [4.456, 2.443, 0.996], [2.551, 10.686, 3.275]]}}, "run_times": ["melt and quench on the learned potential PET-MAD-S 1.6, 4 runs (96 to 99 atoms): 2,762 to 7,239 s each on 4 vCPUs (AMD EPYC, Intel Xeon).", "r²SCAN+rVV10 relaxation in VASP, 6 runs (96 to 99 atoms): 286 to 667 s each on 16 vCPUs (AMD EPYC, Intel Xeon).", "r²SCAN response to a field in VASP, 4 runs (96 to 99 atoms): 556 to 1,028 s each on 16 vCPUs (AMD EPYC, Intel Xeon).", "r²SCAN response to a field in VASP (again, by damped steps, as the Born charges had missed their sum rule), 3 runs (96 to 99 atoms): 1,152 to 1,922 s each on 16 vCPUs (AMD EPYC, Intel Xeon).", "r²SCAN+rVV10 force constants in VASP, 4 runs (96 to 99 atoms): 393 to 665 s each on 16 vCPUs (AMD EPYC, Intel Xeon).", "r²SCAN+rVV10 elastic constants in VASP, 6 runs (96 to 99 atoms): 598 to 1,175 s each on 16 vCPUs (AMD EPYC, Intel Xeon).", "HSE06 levels in VASP, 4 runs (96 to 99 atoms): 86 to 144 s each on 16 vCPUs (AMD EPYC, Intel Xeon).", "r²SCAN optical spectrum in VASP, 4 runs (96 to 99 atoms): 297 to 618 s each on 16 vCPUs (AMD EPYC, Intel Xeon).", "melt and quench on the learned potential PET-MAD-S 1.6 (with VASP's single points, to correct its pressure), 2 runs (96 atoms): 6,354 to 6,409 s each on 4 vCPUs (AMD EPYC)."]}